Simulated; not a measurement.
{"formula": "Ni(VO)2(PO4)2·4H2O", "space_group": "I4/m", "property": "lattice thermal conductivity", "of": {"temperature_K": 600}, "method": {"name": "the phonons' Boltzmann equation with three-phonon, four-phonon and isotope scattering but none by spins, and wave-like tunnelling between branches, on forces from r²SCAN+U", "program": "The DFT code, phono3py 4.13 and FourPhonon 1.3, with our own scripts for the force constants", "known_error": "In our tests near 300 K, some in PBEsol, crystals that were too anharmonic for this method or had imaginary modes came out at 0.3 to 4 times the measured value."}, "notes": ["The crystal is taken as perfectly ordered, and any mixing of its elements on one kind of site, as in a solid solution, would usually lower the conductivity, and greatly if their masses differ widely.", "The forces are those of the ferromagnetic state that was calculated, at 0 K. Heat that the spins carry is left out, and so is their scattering of phonons. That scattering would lower the lattice's part, above all where the spins are disordered. In our test at 300 K, MnF₂, MnO and MnTe, and NiO and Fe₂O₃ with a U, came out at 0.7 to 1.4 times their measured conductivities, but Cr₂O₃ at 3.4 times.", "An element's sites are numbered in the order in which the structure lists them.", "Wavevectors q are in the reciprocal axes of the conventional cell.", "The remaining notes are on the crystal's structure and ground state.", "In our tests on oxides, the gap in r²SCAN with a U missed measured ones by 0.5 eV on average, and was about as often too wide as too narrow.", "r²SCAN+U can choose the wrong magnetic order, or give one to a crystal that really has none."], "caution": "Some of these results are doubtful; see the notes after them.", "values": {"conductivity_W_per_m_K": null}, "structure": {"cell": {"a": 6.242, "c": 13.286}, "sites": [["Ni", "2a", 0, 0, 0], ["V", "4e", 0, 0, 0.2758], ["H", "16i", 0.1505, 0.3177, 0.4405], ["P", "4d", 0, 0.5, 0.25], ["O", "4e", 0, 0, 0.1551], ["O", "8h", 0.2005, 0.7407, 0], ["O", "16i", 0.0257, 0.3026, 0.3184]], "relaxed_in": "r²SCAN+U (U = 2.4 eV on Ni and 1 eV on V)", "starting_structure": "a calculated one from the Materials Project"}, "ground_state": {"method": "r²SCAN+U", "program": "dft", "energy_above_hull_meV_per_atom": 0, "magnetic_order": "ferromagnetic", "kind_of_order_is_decided_in_this_method": false}, "notes_on_the_results": {"notes": ["The conductivity isn't settled, since the calculation gives its phonons a mean width of 23.7% of their frequencies, counting none as over 100%, which is too wide for the method, whose limit is 8%. That width may be the method's error, since the crystal has stiff bonds, with phonons up to 3621 cm⁻¹, and where such bonds swing, as in a molecular ion, this method can overstate four-phonon scattering. Without four-phonon scattering, whose calculated rates are unsure once they are so high, the mean width would be 4.5%. The fitted force constants give no imaginary phonon.", "The solution itself came to 2.96 W/(m K), as a mean over directions. That and the figures below may be far off, and count as no values. In our tests, crystals that were too anharmonic mostly came out at 0.4 to 0.9 times their measured conductivities, but CuI at 4 times. The force constants were fitted to the forces in 52 randomly displaced supercells, with Born charges found by perturbation theory with PBEsol+U, on the crystal as relaxed in that, with a U of 6.2 eV on Ni and 2.4 eV on V.", "By direction, the solution came to 2.76 W/(m K) in the plane of a and b, and 3.36 along c.", "The heat capacity is 3.28 MJ/(m³ K). In displacements as large as classical thermal motion's, the cubic forces are 22% of the harmonic ones. The strongest bonds set that figure, which says little of a loosely held atom. Over all the modes, most of which carry little heat, the phonons' widths are on average 23.7% of their frequencies, and would be 4.5% without four-phonon scattering. Four-phonon collisions make 42% of the scattering of those that carry the heat.", "Half of the heat is carried by phonons below 68 cm⁻¹, and nine tenths below 312, in a spectrum that reaches 3621 and whose widest gap runs from 1627 to 3459. Half is carried by free paths of over 5.6 nm, in modes that hold 0.94% of the heat capacity. Half is carried by phonons that are faster than 2.9 km/s, and half by those that live longer than 2.0 ps. These medians follow whichever modes still carry the heat, so more scattering can raise them.", "By frequency, in steps of 50 cm⁻¹ from zero, the shares of the heat are 32, 28, 14, 9, 3, 2, 6 and 1%, with 5% above 400. By branch, counted from the lowest at each wavevector, the first 6 carry 23, 21, 14, 3, 3 and 3%, and the other 75 together 32%.", "These are the 8 modes with the largest shares of the heat on this mesh of 294 wavevectors, each with its number of equivalent wavevectors, its frequency, speed and lifetime, and their joint share: branch 2 at q = (1/7, 0, 0), ×4, 27 cm⁻¹, 3.4 km/s, 22 ps, 6.6%; branch 1 at q = (1/7, 0, 0), ×4, 21 cm⁻¹, 2.9 km/s, 25 ps, 5.4%; branch 1 at q = (1/7, 0, 1/3), ×8, 35 cm⁻¹, 3.1 km/s, 11 ps, 5.0%; branch 3 at q = (1/7, 0, 0), ×4, 51 cm⁻¹, 5.1 km/s, 4.8 ps, 3.1%; branch 3 at q = (1/7, 0, 1/3), ×8, 67 cm⁻¹, 5.1 km/s, 2.5 ps, 3.0%; branch 1 at q = (1/7, 1/7, 0), ×4, 30 cm⁻¹, 3.0 km/s, 14 ps, 2.7%; branch 1 at q = (0, 0, 1/3), ×2, 22 cm⁻¹, 2.5 km/s, 22 ps, 2.0%; branch 2 at q = (0, 0, 1/3), ×2, 22 cm⁻¹, 2.5 km/s, 22 ps, 2.0%. The modes nearest Γ also stand for the longer waves that the mesh misses, so their shares, and those of the lowest frequencies, depend on the mesh. The four-phonon rates are sampled at random, so the lifetime and share of a mode that is scattered mostly that way can be far off.", "It would be 42% higher without four-phonon scattering, the same with one isotope of each element, and the same by relaxation times. Tunnelling between modes gives 49% of it, or 1.4 W/(m K), which is left out of the shares of the heat above. Our own correction for the longest sound waves, which phono3py's mesh samples poorly, gives 7% of the conductivity. In grains of 100 nm, whose walls scatter every phonon, it is 2.73 W/(m K), or 92% as much. That includes 1.4 W/(m K) of tunnelling, which was calculated again with the walls' scattering added to the modes' widths. Of the heat in those grains, tunnelling aside, half is carried below 91 cm⁻¹ and nine tenths below 330, and the lowest three branches carry 52%. With tunnelling, the conductivity within such a grain is 2.50 W/(m K) along a, 2.50 along b and 3.19 along c. Tunnelling isn't calculated again for the mean values without four-phonon scattering and with one isotope of each element, but is held at 1.4 W/(m K).", "By the fitted force constants, the lowest optical mode at Γ is 97 cm⁻¹, moving the atoms mostly perpendicular to c, with 95% of its kinetic energy on O (50% on O2 and 45% on O3); and the lowest mode of the waves that double the cell, at the zone-boundary point q = (0, 0, 1), is 53 cm⁻¹, moving the atoms mostly perpendicular to c, with 47% of its kinetic energy on O (41% on O3), 32% on V and 21% on P. A mode can be low because its atoms are heavy, so these shares needn't show which atom is held most loosely.", "At 600 K its phonons are strongly damped. Heat then also shifts their frequencies, which is left out, and can change the value by a third or more. The widths and the four-phonon share may be too high, and the conductivity too low, since the crystal has stiff bonds, with phonons up to 3621 cm⁻¹, and where such bonds swing, as in a molecular ion, this method can overstate four-phonon scattering. Hydrogen's zero-point motion is large, and its effect on the force constants is left out. In our test, r²SCAN gave LiH 1.5 times its measured conductivity, and NaH 3 times a pressed pellet's.", "A separate calculation of its harmonic spectrum, by frozen waves, found no imaginary mode at its own wavevectors.", "The remaining notes are on the crystal's structure and ground state.", "The magnetic order is undecided, since the lowest states are too close to rank with confidence.", "The gap depends on the order: in r²SCAN+U and on the same k-points, another state, with opposed spins and no net moment, has a gap that is 0.20 eV wider."]}, "run_times": {"this_property": ["Drawing of randomly displaced supercells: 2 s on 4 vCPUs (AMD EPYC).", "r²SCAN+U single point, 56 runs (spin-polarised): from 10 s (81 atoms, 2 k-points) to 57 s (135 atoms, 9 k-points) on 16 vCPUs (AMD EPYC), summing to 21 min.", "PBEsol+U single point, 2 runs (27 atoms, 32 k-points, spin-polarised): 12 s each on 4 vCPUs (AMD EPYC).", "PBEsol+U single point (27 atoms, 144 k-points, spin-polarised): 11 s on 16 vCPUs (AMD EPYC).", "PBEsol+U search for the lowest filling of the orbitals (27 atoms, 16 k-points, spin-polarised, light settings): 33 s on 4 vCPUs (AMD EPYC).", "PBEsol+U relaxation (27 atoms, 32 k-points, spin-polarised, 7 steps): 14 s on 16 vCPUs (AMD EPYC).", "PBEsol+U single point with band energies, 2 runs (27 atoms, 144 k-points, spin-polarised): 14 s (bands at 49 k-points) and 14 s (bands at 27 k-points) on 16 vCPUs (AMD EPYC).", "PBEsol+U DFPT permittivity and Born charges with their ground state (27 atoms, 75 k-points, further k-points of its own for the field's response, spin-polarised): 50 s on 16 vCPUs (AMD EPYC).", "phono3py and FourPhonon, phonon Boltzmann transport with three-phonon scattering and randomly sampled four-phonon processes, after a fit of force constants to given forces (27 atoms, 294 three-phonon q-points): 7.2 min on 16 vCPUs (AMD EPYC).", "Together these used 8.0 vCPU-hours."]}}